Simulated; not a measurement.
{"material": "CaZnPb", "space_group": "P6_3/mmc (194)", "method": "Plane-wave PAW DFT in our DFT code, on a perfect, fully ordered crystal, which may really be disordered, or stable only at another pressure or temperature. The main method, r²SCAN, relaxed it at 0 K within its space group, and searched its primitive cell for a lower electronic or magnetic state. Its Fermi surface is in r²SCAN, PBEsol, LAK (the meta-GGA of Lebeda, Aschebrock and Kümmel), HSE06 and r²SCAN with spin–orbit coupling, all from that structure and any moments, with no further search. Spin–orbit coupling is left out unless it's named. The interpolated bands were cut into sheets at a row of energies, for a thermal mean at 295 K, and Chambers's formula was summed over the electrons' semiclassical orbits on them, without magnetic breakdown. Except in any section on phonons, the scattering isn't calculated. Every state is assumed to have either the same mean free path λ or the same relaxation time, whose size then cancels from the weak-field Hall coefficient. In r²SCAN and PBEsol the sheets are the program's coarser ones, since the run with the usual ones failed. The Hall tensors for assumed scattering in r²SCAN and PBEsol, at 295 K, and any bands' parts of them, come instead from further runs, in which our own code summed the weak-field limit of Chambers's formula over the sheets' triangles, with no orbits. Those sheets were cut at the usual accuracy.", "definitions": "The Hall tensor R is that of E = (R B) × J, and is negative for electrons. Its mean is a third of its trace. The Hall density is 1/|eR|, from that mean, and counts the carriers only for a single round pocket. ρλ is the resistivity times an equal path, and its mean is that of the mean conductivity. The Hall mobility is the size of the mean R over the mean resistivity, so in an anisotropic metal it mixes directions. It's left out where the anisotropy is extreme, or puts it above the mobility for every choice of axes. The ballistic conductance is per area of the named plane. x lies along a, y in the plane of a and b, and z at right angles to both.", "tests": "Our tests, as shares of a Hall tensor's largest component (or of 0.5e-10 m³/C, if that is more), for assumed scattering: in the main method, finer meshes and sheets moved about 4,000 metals' tensors at 0 K by a median 0.3%, about one in 100 by over 10%, and the worst by 56%. Our own sum over the triangles stands in for the orbits where the usual sheets failed, where ρλ differs over tenfold between directions, or where the tensors at 0 and 295 K lie very far apart. In PBEsol, VASP with BoltzTraP2 repeated 131 cells of up to 8 atoms within a median 2.5% for equal paths and 5% for equal times, though a tenth were over about 20% off, and the worst 73%. The finer settings moved the mean transverse magnetoresistance at 100 T nm by a median 0.3% of itself and up to 20%, where it's over 0.001%. HSE06's k-mesh is twice as coarse as the others', and neither it nor the phonons' meshes were tested.", "lab_check": "Our Hall coefficients missed their lab check, which was fixed beforehand for equal paths. In 15 nonmagnetic compounds at room temperature, two of them silicides and none an aluminide, the main method's differed from the measured ones by a median 59%, with one sign wrong, and 5 of 14 elements' signs were wrong too. For equal times the compounds' differed by 57%, with no sign wrong. With the phonons' own scattering they differed by 39%, with no sign wrong, in the 14 that gave a value. Most of the measurements are of films or were read off figures, and three doubtful ones were left out. Other studies of three of our worst misses, which we looked for only afterwards, differ from those used by up to tenfold and lie nearer to ours, so these figures may overstate our errors up to twofold.", "series": ["Crystals in P6_3/mmc with 2 Ca, 2 Zn and 2 X in the primitive cell: Hall coefficients"], "doubts": ["Some of these results are doubtful; see the notes after them."], "with_the_phonons'_scattering": "Its phonons weren't calculated, so its stability is unchecked too.", "Hall_coefficient_at_295_K_for_assumed_scattering_1e-10_m3_C": {"r²SCAN": {"equal_mean_free_paths": {"field along a": -71.7, "field along c": -22.3, "mean": -55.2}, "equal_relaxation_times": {"field along a": 29.8, "field along c": 99.8, "mean": 53.1}}, "PBEsol": {"equal_mean_free_paths": {"field along a": -9.16, "field along c": -15.9, "mean": -11.4}, "equal_relaxation_times": {"field along a": -1.79, "field along c": 7.68, "mean": 1.36}}, "LAK": {"equal_mean_free_paths": {"field along a": -74.2, "field along c": -4.47, "mean": -50.9}, "equal_relaxation_times": {"field along a": 47.8, "field along c": 140.0, "mean": 78.6}}, "HSE06": {"equal_mean_free_paths": {"field along a": -84.2, "field along c": -4.26, "mean": -57.5}, "equal_relaxation_times": {"field along a": 39.9, "field along c": 151.0, "mean": 76.9}}, "r²SCAN with spin–orbit coupling": {"equal_mean_free_paths": {"field along a": -32.6, "field along c": -32.5, "mean": -32.6}, "equal_relaxation_times": {"field along a": 13.9, "field along c": 0.959, "mean": 9.61}}}, "its_mean_for_equal_paths": {"sign": "All 5 methods with a value have it negative, though they share that assumption.", "range_across_methods_1e-10_m3_C": 46.1, "as_percent_of_their_mean_size": 110.0, "equal_times_give_the_opposite_sign_in": ["r²SCAN", "PBEsol", "LAK", "HSE06", "r²SCAN with spin–orbit coupling"]}, "by_band_in_r²SCAN_for_equal_paths": {"about": "The bands near the Fermi level, upwards in energy, but for those with next to no part. Two that a screw axis sticks together on a face of the zone count as one.", "bands": [{"percent_of_the_conductivity": 42.5, "part_of_the_mean_Hall_coefficient_1e-10_m3_C": 47.6}, {"percent_of_the_conductivity": 57.5, "part_of_the_mean_Hall_coefficient_1e-10_m3_C": -103.0}]}, "magnetoresistance": {"about": "The rise of the resistivity in a field, in % and to no finer than 0.001, for equal paths. It depends only on the field times the path. A mean is over fields and currents along x, y and z. These values have no lab check.", "transverse_mean": {"r²SCAN": {"100 T nm": 3.1, "1000 T nm": 130.0}, "PBEsol": {"100 T nm": 4.1, "1000 T nm": 110.0}, "LAK": {"100 T nm": 2.9, "1000 T nm": 130.0}, "HSE06": {"100 T nm": 3.0, "1000 T nm": 140.0}, "r²SCAN with spin–orbit coupling": {"100 T nm": 3.1, "1000 T nm": 110.0}}, "longitudinal_mean": {"r²SCAN": {"100 T nm": 0.57, "1000 T nm": 9.2}, "PBEsol": {"100 T nm": 0.8, "1000 T nm": 11.0}, "LAK": {"100 T nm": 0.57, "1000 T nm": 9.4}, "HSE06": {"100 T nm": 0.59, "1000 T nm": 9.8}, "r²SCAN with spin–orbit coupling": {"100 T nm": 0.64, "1000 T nm": 10.0}}, "in_r²SCAN_at_100_T_nm": {"field along x": {"current along x": 0.51, "current along y": 1.9, "current along z": 2.1}, "field along y": {"current along x": 1.9, "current along y": 0.56, "current along z": 2.1}, "field along z": {"current along x": 5.3, "current along y": 5.3, "current along z": 0.64}}}, "Fermi_surface": {"r²SCAN": {"rho_lambda_1e-16_ohm_m2": {"along a": 83.5, "along c": 352.0, "mean": 112.0}, "mean_speed_1e5_m_s": 6.59, "ballistic_conductance_1e15_S_m2": {"(0001)": 0.0321, "(10-10)": 0.0788, "(11-20)": 0.0809, "(10-11)": 0.0729}}, "PBEsol": {"rho_lambda_1e-16_ohm_m2": {"along a": 51.6, "along c": 111.0, "mean": 62.8}, "mean_speed_1e5_m_s": 6.63, "ballistic_conductance_1e15_S_m2": {"(0001)": 0.0747, "(10-10)": 0.129, "(11-20)": 0.133, "(10-11)": 0.127}}, "LAK": {"rho_lambda_1e-16_ohm_m2": {"along a": 92.2, "along c": 371.0, "mean": 123.0}, "mean_speed_1e5_m_s": 6.51, "ballistic_conductance_1e15_S_m2": {"(0001)": 0.0301, "(10-10)": 0.0715, "(11-20)": 0.0735, "(10-11)": 0.0663}}, "HSE06": {"rho_lambda_1e-16_ohm_m2": {"along a": 99.8, "along c": 395.0, "mean": 133.0}, "mean_speed_1e5_m_s": 6.8, "ballistic_conductance_1e15_S_m2": {"(0001)": 0.0281, "(10-10)": 0.0661, "(11-20)": 0.068, "(10-11)": 0.0613}}, "r²SCAN with spin–orbit coupling": {"rho_lambda_1e-16_ohm_m2": {"along a": 69.8, "along c": 206.0, "mean": 89.5}, "mean_speed_1e5_m_s": 6.07, "ballistic_conductance_1e15_S_m2": {"(0001)": 0.0522, "(10-10)": 0.0965, "(11-20)": 0.0991, "(10-11)": 0.09}}}, "at_0_K": {"Hall_coefficient_1e-10_m3_C": {"r²SCAN": {"equal_mean_free_paths": {"field along a": -74.6, "field along c": -24.9, "mean": -58.1}, "equal_relaxation_times": {"field along a": 29.5, "field along c": 103.0, "mean": 53.9}}, "PBEsol": {"equal_mean_free_paths": {"field along a": -7.89, "field along c": -16.1, "mean": -10.6}, "equal_relaxation_times": {"field along a": 4.55, "field along c": 9.35, "mean": 6.15}}, "LAK": {"equal_mean_free_paths": {"field along a": -78.0, "field along c": -5.62, "mean": -53.8}, "equal_relaxation_times": {"field along a": 48.0, "field along c": 144.0, "mean": 79.9}}, "HSE06": {"equal_mean_free_paths": {"field along a": -87.9, "field along c": -6.1, "mean": -60.6}, "equal_relaxation_times": {"field along a": 39.8, "field along c": 154.0, "mean": 77.9}}, "r²SCAN with spin–orbit coupling": {"equal_mean_free_paths": {"field along a": -34.2, "field along c": -33.7, "mean": -34.0}, "equal_relaxation_times": {"field along a": 13.5, "field along c": 0.42, "mean": 9.14}}}, "largest_change_of_a_component_with_finer_meshes_and_sheets_in_r²SCAN": {"equal_mean_free_paths": {"1e-10_m3_C": 0.15, "percent_of_the_largest_component": 0.2}, "equal_relaxation_times": {"1e-10_m3_C": 0.11, "percent_of_the_largest_component": 0.1}}}, "copper_calculated_likewise": {"Hall_coefficient_at_295_K_1e-10_m3_C": {"with_the_phonons'_scattering": {"r²SCAN": -0.399, "PBEsol": -0.389, "RPBE": -0.477}, "equal_mean_free_paths": {"r²SCAN": -0.357, "PBEsol": -0.358, "LAK": -0.35, "HSE06": -0.375}, "equal_relaxation_times": {"r²SCAN": -0.452, "PBEsol": -0.453, "LAK": -0.444, "HSE06": -0.472}}, "transverse_magnetoresistance_at_100_T_nm_percent": {"r²SCAN": 0.027, "PBEsol": 0.027, "LAK": 0.027, "HSE06": 0.028}}, "structure_in_r²SCAN": {"conventional_cell": {"lengths_A": [4.6244, 4.6244, 8.4853], "angles_deg": [90.0, 90.0, 120.0]}, "primitive_vectors_A": [[4.6244, 0.0, 0.0], [-2.3122, 4.0049, 0.0], [0.0, 0.0, 8.4853]], "fractional_sites": [["Ca", 0.0, 0.0, 0.0], ["Ca", 0.0, 0.0, 0.5], ["Zn", 0.3333, 0.6667, 0.25], ["Zn", 0.6667, 0.3333, 0.75], ["Pb", 0.3333, 0.6667, 0.75], ["Pb", 0.6667, 0.3333, 0.25]]}, "notes_on_the_results": {"doubts": ["The mean Hall coefficient's sign depends on the scattering: r²SCAN's for equal paths is the opposite of that for equal times, and so may be wrong.", "In r²SCAN its ρλ differs 4.2-fold between directions, so a polycrystal's Hall coefficient can lie far from this mean."]}, "run_times": ["r²SCAN relaxation of the crystal, with a search for lower electronic states, in our DFT code (6 atoms): 33 s on 32 vCPUs (AMD EPYC).", "r²SCAN Fermi sheets at 295 K, with their orbits in a magnetic field, in our DFT code, in which at least one calculation stopped for want of memory: 47 s on 16 vCPUs (AMD EPYC).", "r²SCAN Fermi sheets at 295 K, with their orbits in a magnetic field, in our DFT code (6 atoms): 23 s on 16 vCPUs (AMD EPYC).", "r²SCAN Fermi sheets at 0 K, with their orbits in a magnetic field, in our DFT code, 2 runs (6 atoms): 12 to 51 s each on 16 vCPUs (Intel Xeon).", "PBEsol Fermi sheets at 295 K, with their orbits in a magnetic field, in our DFT code, in which at least one calculation stopped for want of memory: 27 s on 16 vCPUs (AMD EPYC).", "PBEsol Fermi sheets at 295 K, with their orbits in a magnetic field, in our DFT code (6 atoms): 110 s on 16 vCPUs (Intel Xeon).", "PBEsol Fermi sheets at 0 K, with their orbits in a magnetic field, in our DFT code (6 atoms): 120 s on 16 vCPUs (Intel Xeon).", "LAK Fermi sheets at 295 K, with their orbits in a magnetic field, in our DFT code (6 atoms): 131 s on 16 vCPUs (Intel Xeon).", "LAK Fermi sheets at 0 K, with their orbits in a magnetic field, in our DFT code (6 atoms): 17 s on 16 vCPUs (Intel Xeon).", "HSE06 Fermi sheets at 295 K, with their orbits in a magnetic field, in our DFT code (6 atoms): 143 s on 16 vCPUs (Intel Xeon).", "HSE06 Fermi sheets at 0 K, with their orbits in a magnetic field, in our DFT code (6 atoms): 56 s on 16 vCPUs (Intel Xeon).", "r²SCAN with spin–orbit coupling Fermi sheets at 295 K, with their orbits in a magnetic field, in our DFT code (6 atoms): 215 s on 16 vCPUs (Intel Xeon).", "r²SCAN with spin–orbit coupling Fermi sheets at 0 K, with their orbits in a magnetic field, in our DFT code (6 atoms): 97 s on 16 vCPUs (Intel Xeon).", "r²SCAN Fermi sheets at 295 K, for the sum over their triangles, in our DFT code (6 atoms): 76 s on 16 vCPUs (Intel Xeon).", "PBEsol Fermi sheets at 295 K, for the sum over their triangles, in our DFT code, 2 runs (6 atoms): 126 to 337 s each on 16 vCPUs (Intel Xeon)."]}